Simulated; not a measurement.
{"formula": "BaAlAs2", "space_group": "Immm", "property": "plasma frequency and Fermi velocity", "method": {"name": "r²SCAN+rVV10", "program": "The DFT code and BoltzTraP2 26.3.1", "known_error": "In our tests on 28 metals, its plasma frequencies missed the measured ones by 13% in the median and were mostly too high, most of all in the magnets Fe and FeSn, at 1.7 and 2.6 times the measured."}, "notes": ["BoltzTraP2 interpolated the bands from 485 irreducible k-points. The sums over the Fermi surface are at 300 K, without spin–orbit coupling. The plasma frequency is Drude's, unscreened. All electrons are taken to have one mean free path λ, which isn't calculated. Correlations that make electrons heavier are left out."], "values": {"plasma_frequency_eV": 3.34, "rms_fermi_velocity_1e5_m_per_s": 6.62, "resistivity_times_mean_free_path_1e-16_ohm_m2": 34.4, "lowest_plasma_frequency_eV": 1.09, "highest_plasma_frequency_eV": 5.16, "resistivity_times_mean_free_path_along_best_axis_1e-16_ohm_m2": 18.1, "resistivity_times_mean_free_path_along_worst_axis_1e-16_ohm_m2": 186}, "structure": {"cell": {"a": 4.085, "b": 6.509, "c": 16.016}, "sites": [["Ba", "4i", 0, 0, 0.3519], ["Al", "4i", 0, 0, 0.1055], ["As", "4g", 0, 0.2884, 0], ["As", "4j", 0.5, 0, 0.1917]], "relaxed_in": "r²SCAN+rVV10", "starting_structure": "a calculated one from the Alexandria database"}, "ground_state": {"method": "r²SCAN+rVV10", "program": "dft", "energy_above_hull_meV_per_atom": 98, "magnetic_order": "none"}, "notes_on_the_results": {"notes": ["The plasma frequency is 5.16 eV along b, 2.39 along a and 1.09 along c, with a root mean square of 3.34. On their own k-mesh, these sums have 0.26 states per eV and atom at the Fermi level.", "The resistivity times λ is 18.1 × 10⁻¹⁶ Ω m² along b, 37.4 along a and 186 along c, with a harmonic mean of 34.4."]}, "run_times": {"this_property": ["r²SCAN+rVV10 single point with band energies, 5 runs (8 atoms, 240 k-points): from 9 s (bands at 176 k-points) to 17 s (bands at 485 k-points) on 16 vCPUs (AMD EPYC), summing to 61 s.", "BoltzTraP2, band interpolation and Boltzmann transport, 3 runs (8 atoms, 4 bands): from 4 s (77 irreducible k-points) to 5 s (485 irreducible k-points) on 4 vCPUs (AMD EPYC), summing to 13 s.", "Together these used 17 vCPU-minutes."]}}